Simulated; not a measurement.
{"formula": "W3Mo", "space_group": "R-3m", "property": "electric field gradients and quadrupole couplings", "method": {"name": "r²SCAN", "program": "dft", "known_error": "In our tests on 74 crystals, 83 quadrupole couplings of various elements lay typically 10% from the measured ones, and within 25% four times in five, though small ones can be far off."}, "notes": ["The gradients are for atoms at rest. Vzz is the tensor's principal value of largest size. A coupling is the size of eQVzz/h, for the isotope's tabulated quadrupole moment Q (Stone, IAEA, INDC(NDS)-0833, 2021).", "Spin–orbit coupling is left out, which can move the gradients at and beside W. In our tests it moved some heavy elements' by next to nothing, and Bi's in Bi₂Se₃ by over half.", "We haven't compared a gradient at W with measurement, so the known error doesn't cover it."], "caution": "Some of these results are doubtful; see the notes after them.", "values": {"sites": {"W": {"Vzz_1e21_V_per_m2": 3.82, "asymmetry": 0.17}, "Mo": {"Vzz_1e21_V_per_m2": 1.53, "asymmetry": 0.0, "Vzz_axis": "along c (towards a neighbouring Mo)", "isotope": "95Mo", "quadrupole_coupling_size_MHz": 0.816, "highest_NQR_line_MHz": 0.245}}}, "structure": {"cell": {"a": 8.95, "c": 2.741}, "sites": [["W", "9d", 0.5, 0, 0.5], ["Mo", "3b", 0, 0, 0.5]], "relaxed_in": "r²SCAN", "starting_structure": "a calculated one from the Alexandria database"}, "ground_state": {"method": "r²SCAN", "program": "dft", "energy_above_hull_meV_per_atom": 3, "magnetic_order": "none"}, "notes_on_the_results": {"notes": ["By Löwdin's projections, Mo's d orbitals hold 5.27 electrons, and dxy + dx²−y² − (dxz + dyz)/2 − dz² is +0.03, with z along the axis of Vzz. These counts move charge from anions to cations, so they compare only between sites with like neighbours, and to about 0.03 electron. A positive imbalance makes Vzz more positive, but uneven p orbitals, which aren't counted, often outweigh it.", "At W, a coarser mesh of k-points may change the gradient by up to a quarter, or by 0.04 × 10²¹ V/m² where it is small."]}, "run_times": {"this_property": ["r²SCAN single point with electric field gradients (4 atoms, 18,522 k-points): 15 s on 16 vCPUs (AMD EPYC).", "r²SCAN single point with electric field gradients (4 atoms, 5,832 k-points): 22 s on 4 vCPUs (AMD EPYC).", "r²SCAN single point (4 atoms, 3,456 k-points): 12 s on 4 vCPUs (AMD EPYC).", "Together these used 6.3 vCPU-minutes."]}}